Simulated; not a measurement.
{"formula": "Na3In3HfS8", "space_group": "R-3m", "property": "refractive index and optical absorption", "method": {"name": "r²SCAN by independent particles, moved to HSE06's gap, without excitons, local fields, phonons or spin–orbit coupling", "program": "dft", "known_error": "In our tests on 54 crystals with direct gaps over 1.2 eV, it missed the refractive index measured below the gap by 3% on average, while Abbe numbers were about a quarter too high, and absorption near the edge was often only half the measured."}, "notes": ["The onsets share the error of HSE06's gap. In our tests on 150 semiconductors to which it gave 1 to 4 eV, HSE06 missed the measured gap by 0.3 eV on average, and was up to about 1 eV too narrow in ionic ones.", "Coordinates of k are in the reciprocal axes of the conventional cell.", "The remaining notes are on the crystal's structure and ground state.", "The gap in r²SCAN is typically 20 to 30% too narrow, by our tests."], "caution": "Some of these results are doubtful; see the notes after them.", "values": {"refractive_index_at_long_wavelengths": 2.38, "electronic_permittivity": 5.67, "refractive_index_at_589_nm": 2.55, "refractive_index_at_589_nm_by_polarisation": {"across c": 2.64, "along c": 2.36}, "birefringence_at_long_wavelengths": 0.194, "birefringence_at_589_nm": 0.284, "abbe_number": null, "onset_of_direct_absorption_at_1_per_μm_eV": 2.61, "onset_above_band_gap_eV": 0.23, "onset_of_direct_absorption_at_10_per_μm_eV": 3.22, "direct_absorption_at_589_nm_per_μm": 0, "efficiency_of_an_ideal_solar_cell_0.5_μm_thick_by_direct_absorption_percent": 9.7}, "structure": {"cell": {"a": 7.567, "c": 20.177}, "sites": [["Na", "9d", 0.5, 0, 0.5], ["In", "9e", 0.5, 0, 0], ["Hf", "3a", 0, 0, 0], ["S", "6c", 0, 0, 0.2621], ["S", "18h", 0.1618, 0.8382, 0.0723]], "relaxed_in": "r²SCAN", "starting_structure": "a calculated one from the Alexandria database"}, "ground_state": {"method": "r²SCAN", "program": "dft", "energy_above_hull_meV_per_atom": 19, "magnetic_order": "none"}, "notes_on_the_results": {"notes": ["Every transition is moved up by 0.53 eV, which makes the least direct gap 2.51 eV, as in HSE06. The band gap in HSE06 is 2.38 eV, and without phonons nothing is absorbed between the two.", "The transition across r²SCAN's least direct gap, at a point near k = (0.03, 0, 0.14), is weak: its Kane energy 2|p|²/m is 0.12 eV, as a mean over polarisations (0.17 across c and 0.01 along c). Several states lie at each end, and the Kane energy is summed over those at one end. The first transition at that point whose mean Kane energy is 1 eV or more lies 0.46 eV higher.", "Some polarisation reaches 1 per μm at 2.57 eV, and at 3.08 eV all of them do, a spread of 0.51 eV. By axis, it is first reached at 2.57 eV across c and 3.08 eV along c.", "Up to 10 eV, the mean ε₂, smoothed by 0.1 eV, has peaks of 5.7 at 4.4 eV and 9.5 at 6.6 eV.", "The mean index rises by 0.1989 from 656 to 486 nm, for an Abbe number of 7.8, which doesn't count, since the crystal absorbs at or near those wavelengths.", "Sunlight (AM1.5G) offers 7.8 mA/cm² above the band gap of 2.38 eV, of which a film 500 nm thick on a mirror, with no reflection at its front, absorbs 5.1 by direct transitions. With only the radiative loss of a perfect absorber with that gap, a film's efficiency would be 9.7%.", "Spin–orbit coupling, which is left out, narrows the least direct gap by 0.08 eV, and may move the onsets by as much."]}, "run_times": {"this_property": ["HSE06 single point with band energies (15 atoms, 3×3×3 k-mesh, bands at 5 k-points): 37 s on 16 vCPUs (Intel Xeon).", "r²SCAN single point with independent-particle optics (15 atoms, 4×4×4 k-mesh, 138 bands, k·p interpolation between the k-points): 80 s on 4 vCPUs (Intel Xeon).", "r²SCAN single point with independent-particle optics (15 atoms, 4×4×4 k-mesh, 1 k-point for the optics, 31 empty bands): 20 s on 4 vCPUs (Intel Xeon).", "Together these used 17 vCPU-minutes."]}}